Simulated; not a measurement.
{"step": "Ru(C2H5)Cp(CO)2* → Ru(C2H5)(CO)2* + (Cp)*", "covered_by": "CO*, 12 in the cell, or 7.5 a nm²", "abbreviations": {"Cp": "cyclopentadienyl, C5H5"}, "face": "Ru(0001)", "about": "Part of a network of reactions for the thermal atomic layer deposition of Ru on itself. The slab was cut from the crystal at rev-vdW-DF2's lattice (a = 2.711, c = 4.276 Å), and is 6.4 Å thick, with its lowest 50% of atoms held. In rev-vdW-DF2's tests of this slab with Cl, CO and an adatom, a finer k-mesh than the energies' moved an energy of adsorption by up to 0.01 eV (0.5%), a wider cell (where the site was the same) by 0.01 eV (0.6%), and more held layers by 0.07 eV (3.3%), where the percentages are of those energies' mean size.", "method": "Plane-wave PAW DFT in our DFT code. rev-vdW-DF2 made the structures and vibrations, from starts that learned potentials proposed, and r²SCAN+rVV10, optB88-vdW and RPBE are single points on those structures. optB88-vdW is close kin to rev-vdW-DF2, so their agreement shows little. RPBE has no dispersion, so it binds large fragments too weakly, to the slab and to each other. A star marks what is adsorbed. Energies are electronic, with no zero-point energy unless they say so. PET-MAD ran with D3 dispersion. The slab is Ru100, with its lowest 50 atoms held, in a cell of 1.59 nm² by 25 Å, with a dipole correction. Its k-mesh is 2×2 shifted for structures and 3×3 shifted for energies, which are extrapolated from a Gaussian smearing of 0.2 eV. Each energy had a search for lower electronic states. rev-vdW-DF2's also tested for a magnet, and the other methods have spin only where it found one. In a bond or a structure the slab's atoms are marked (s) and the layer's (l), and z is from the slab's highest atom under the layer alone. Atoms count as bonded within 1.22 times the sum of their covalent radii plus 0.1 Å, and hollows of different stacking aren't told apart. Wavenumbers are with the slab held still, so by the reduced mass the stretch of a bond to one of its atoms is too low, by up to about half where that atom is much the lighter. The layer is held still too, so the stretch of a heavy atom's bond to one of its light atoms can be several times too low. The layer's copies are spectators, and whatever the equation names is added to them. Every structure has that same count, which stay whole on the slab but are arranged anew, and its energy is taken against the layer alone, as its own search arranged it, which needn't be the lowest way. What is added can squeeze the spectators into the rest of a small cell, which can cost more than on a wide face at this coverage. Only a metal atom that is added, bare or in a complex, may bond to spectators, and not if one of its ligands is their like. Any other bond to one counts as another species, and so as another step. Whether such a layer would form, or last at a process's temperature, isn't tested here. Each reactant and product is at its lowest found, in a cell of its own with the whole layer. But Ru(C2H5)Cp(CO)2* was sought by landing the free molecule, so a lower form may lie behind a barrier. A path may pass through such a form, and the values still count from the given one.", "the_layer_alone_in_rev-vdW-DF2": {"copies_by_their_bonds": {"C to 1 Ru": 9, "C to 3 Ru": 3}}, "search": "The learned potential PET-MAD began 64 scans, tried tops in 192 further arrangements of the spectators, and refined the lowest. DFT tried 2 of its lowest paths, and a lower one may exist. Moves between sites, of the spectators too, are taken to be faster than the step.", "known_errors": ["Against 15 barriers of small molecules on Ru, Rh, Ir and NiAl, derived from measurements (three are those of functionals that match molecular beams, one of them RPBE), the mean absolute error was 0.41 eV (46% of the mean size) in rev-vdW-DF2, 0.50 (55%) in r²SCAN+rVV10, 0.35 (39%) in optB88-vdW and 0.16 (18%) in RPBE. On average rev-vdW-DF2 put the 7 from the gas 0.56 eV (77%) too low, the 5 splittings on the surface 0.29 eV (31%) too low and the 3 recombinations 0.28 eV (22%) too high. In rev-vdW-DF2, 29 differences between them of over 0.2 eV (0.87 on average) were 58% off, and 86% had the right sign. So rev-vdW-DF2 missed our pass mark (0.2 eV and 25%, with differences under 50% off and 85% right in sign). RPBE met it. Trends between faces are barely tested. No measured case had a halogen, a precursor or a large ligand, or was on Mo or a silicide.", "In all 26 whole reactions that were checked against tabulated enthalpies (of metal halides, carbonyls and RuO₄), all four methods put the way from the gaseous precursor to the film too far uphill, by a mean 1.6 to 1.9 eV a molecule (47% to 57% of the mean size). Their spread doesn't show this error, and how it's shared among the steps is unknown.", "That check is of clean faces. Among spectators only two values were checked, water's binding among O on Ru and CO's barrier to burning among O on Rh (with 0.44 of a layer, against the measured 0.5), and the mean absolute error was 0.18 eV (20% of the mean size) in rev-vdW-DF2, 0.33 (37%) in r²SCAN+rVV10, 0.18 (21%) in optB88-vdW and 0.27 (30%) in RPBE. These are too few for a pass.", "A lower arrangement may exist. A fragment that is no step's reactant has seldom had such a start.", "Of 161 random states and tops on covered faces, a search twice as long from another seed found one lower by over 0.1 eV for 29 (18%), by 1.12 eV at most, and only a higher one for 25. It found one for 1 of the 2 that had none.", "In 14 random cases with no spin in the narrower cells, VASP's r²SCAN+rVV10 gave the saddles' heights over their two ends within 0.008 eV of this program's on average (1.0% of their mean size), and 0.04 eV at worst."], "outcome": "The top is a saddle that was converged on DFT's forces, with a negative curvature along its mode. DFT relaxations from its two sides gave the structures before and after it. Those could stop at 0.05 eV/Å, so either may be a shelf and no true minimum. It's the highest point of a path of several stages, not all of which DFT followed. The reactants are still whole on both sides of this saddle, so it only changes how they're bound. A further search went on from there towards the products, and its top lies 0.49 eV lower in rev-vdW-DF2.", "top_above_the_reactants_eV": {"covered": {"rev-vdW-DF2": 1.68, "r²SCAN+rVV10": 1.5, "optB88-vdW": 1.85, "RPBE": 2.38, "range": "0.88 eV, 48% of their mean size (0.35 eV without RPBE)"}, "clean": {"r²SCAN+rVV10": 0.6, "optB88-vdW": 0.54, "RPBE": 0.68}}, "top_above_the_free_molecule_eV": {"covered": {"rev-vdW-DF2": -0.81, "r²SCAN+rVV10": -1.42, "optB88-vdW": -0.44, "RPBE": 3.94, "range": "5.36 eV, 324% of their mean size (0.98 eV without RPBE)", "signs": "differ, but only by RPBE's"}, "clean": {"rev-vdW-DF2": -2.25, "r²SCAN+rVV10": -2.71, "optB88-vdW": -2.11, "RPBE": 0.33}}, "rise_of_the_top_from_the_clean_face_eV": {"r²SCAN+rVV10": 1.29, "optB88-vdW": 1.67, "RPBE": 3.61, "signs": "agree"}, "entrance": "PET-MAD pressed the molecule through the layer onto the slab and lifted it off in several ways, and DFT relaxed only the highest point of the lowest one or two, with the height of its centre held and springs that keep its bonds from stretching far, which can raise it. A point whose layer then moved by over 0.8 Å is passed over, so the easiest way in may be lower. It lay 4.8 Å from the slab, and at -0.03 eV against the free molecule in rev-vdW-DF2. So no clear barrier over the gas was seen, but the potential may hide one further in. The layer moved by up to 0.5 Å in that relaxation, so a point further in may lie higher.", "rates": {"about": "By transition-state theory, at kT/h over the highest in free energy of the top and the two sides, with no tunnelling, diffusion or count of equivalent paths. Where two fragments meet, a constant is per site, and is to be multiplied by both coverages. The adsorbate's atoms vibrate harmonically on a rigid slab, with imaginary modes and those under 50 cm⁻¹ raised to that, which understates the entropy of what is loosely bound. They leave out the layer's own vibrations and the entropy of its arrangements. The products apart have no energy here, so no rise to them is counted.", "°C": [200, 300, 400], "forward": {"rev-vdW-DF2_zero_point_change_to_the_top_eV": -0.13, "rev-vdW-DF2_prefactor_over_the_top_at_300_°C_per_s": "1.1e+13", "log10_rate_constant_per_s": {"rev-vdW-DF2": [-3.6, -0.6, 1.5], "r²SCAN+rVV10": [-1.6, 1.0, 2.9], "optB88-vdW": [-5.4, -2.1, 0.2], "RPBE": [-11.0, -6.8, -3.7], "range": [9.4, 7.8, 6.6], "range_without_RPBE": [3.8, 3.1, 2.7]}}, "from_the_gas": {"about": "Of an ideal gas that is trapped at every collision, and then either leaves or takes this step, on 15 sites a nm². It assumes a free way to where the path begins, which may be a ready hole in the layer, so the real chance may be orders of magnitude lower.", "collisions_per_site_and_s_at_10_Pa": [5100.0, 4600.0, 4300.0], "log10_chance_per_collision_if_the_way_in_is_free": {"rev-vdW-DF2": [0.0, 0.0, -0.3], "r²SCAN+rVV10": [0.0, 0.0, 0.0], "optB88-vdW": [-1.4, -2.3, -2.9], "RPBE": [-48.0, -40.8, -35.6], "range": [48.0, 40.8, 35.6], "range_without_RPBE": [1.4, 2.3, 2.9]}}}, "in_rev-vdW-DF2": {"apart": {"Ru(C2H5)Cp(CO)2*": "Ru to 2 Ru; C to 2 Ru; O to 1 Ru (×2); C to 3 Ru"}, "along_the_path": {"before": {"eV_against_the_top_on_the_structures_mesh": -0.37, "parting_Ru1–C15_Å": 2.14, "bonded": "Ru to 3 Ru; C to 1 Ru (×2); C to 2 Ru (×2); H to 1 Ru; C to 3 Ru; O to 1 Ru (×2)"}, "top": {"eV_against_the_top_on_the_structures_mesh": 0.0, "parting_Ru1–C15_Å": 2.25, "bonded": "Ru to 4 Ru; C to 1 Ru (×4); C to 3 Ru; O to 1 Ru (×2); C to 2 Ru"}, "after": {"eV_against_the_top_on_the_structures_mesh": -0.98, "parting_Ru1–C15_Å": 2.38, "bonded": "Ru to 3 Ru; C to 1 Ru (×7); O to 1 Ru"}}, "at_the_top": {"bonds_to_the_slab_Å": {"Ru1–Ru(s)": [2.58, 2.59, 3.02, 3.14], "C9–Ru(s)": [2.4], "C11–Ru(s)": [2.17], "C13–Ru(s)": [2.3], "C15–Ru(s)": [2.51], "C19–Ru(s)": [2.09, 2.15, 2.35], "O20–Ru(s)": [2.19], "C21–Ru(s)": [2.01, 2.46], "O22–Ru(s)": [2.37]}, "own_bonds_Å": {"Ru1–C2": 2.12, "C2–C5": 1.52, "C9–C11": 1.47, "C11–C13": 1.48, "Ru1–C15": 2.25, "C13–C15": 1.47, "Ru1–C17": 2.5, "C9–C17": 1.42, "C15–C17": 1.44, "Ru1–C19": 2.0, "C19–O20": 1.25, "Ru1–C21": 1.99, "C21–O22": 1.22}, "bader_charge_e": -0.81, "bader_charges_e": {"Ru1": 0.6, "C2": -0.13, "C5": -0.0, "C9": -0.11, "C11": -0.14, "C13": -0.15, "C15": -0.21, "C17": -0.1, "C19": 0.42, "O20": -1.04, "C21": 0.57, "O22": -1.08}, "work_function_eV": {"the_layer_alone": 6.45, "with_it": 5.68}, "wavenumbers_cm-1": "79i 61 76 98 102 129 136 143 159 160 191 207 231 248 258 258 289 306 312 344 415 423 448 478 505 512 523 674 690 732 743 757 771 859 878 887 918 921 967 983 999 1045 1054 1135 1193 1210 1226 1258 1336 1341 1348 1413 1425 1430 1435 1587 2905 2953 2956 2964 3001 3012 3037 3049 3093 3147", "to_the_nearest_spectators_Å": ["H10–C(l) 2.41", "H14–O(l) 2.42", "H14–C(l) 2.58"], "structure_Å": "Ru1 0.00 0.00 2.03; C2 -0.95 0.58 3.83; H3 -0.43 1.49 4.16; H4 -2.02 0.82 3.68; C5 -0.75 -0.60 4.75; H6 -1.31 -0.42 5.69; H7 0.30 -0.75 5.04; H8 -1.15 -1.55 4.35; C9 3.63 0.70 2.30; H10 4.21 1.54 2.66; C11 4.24 -0.59 1.95; H12 5.22 -0.81 2.40; C13 3.16 -1.58 1.96; H14 3.34 -2.62 2.25; C15 1.98 -0.93 2.55; H16 1.30 -1.55 3.16; C17 2.33 0.45 2.82; H18 1.82 1.14 3.49; C19 -0.68 1.78 1.43; O20 -0.68 2.90 1.98; C21 -1.69 -0.97 1.63; O22 -2.75 -1.24 2.17; Ru(s) -0.76 -1.24 -0.12; Ru(s) -2.06 1.18 -0.02; Ru(s) 1.95 -1.18 0.05; Ru(s) 0.66 1.20 -0.15; Ru(s) 3.35 1.20 -0.04; Ru(s) 4.69 -1.10 -0.11; Ru(s) -0.72 3.56 -0.11; Ru(s) -3.45 -1.16 -0.09; C(l) 4.68 3.75 1.83; O(l) 3.37 -5.02 2.61; C(l) 5.79 -3.30 1.83"}}, "notes": ["On the clean face, the reactants are still whole on both sides of the saddle, so it only changes how they're bound.", "The two faces' tops are bound in unlike ways, so their difference includes a change of path.", "In RPBE the reactant lies above the free molecule at this structure, so barriers and rates from that state mean little there."], "run_times": ["a search for a fragment's layers with the learned potential PET-MAD (162 atoms): 6,387 s on 16 vCPUs (Intel Xeon).", "anneals by molecular dynamics, and relaxations with a learned potential, and not DFT (124 atoms): 108 s on one shared H100.", "relaxations with a learned potential, and not DFT (124 atoms): 2 s on one shared H100.", "rev-vdW-DF2 relaxation of a slab in our DFT code, 4 runs (124 atoms): 232 to 694 s each on 16 vCPUs (AMD EPYC).", "rev-vdW-DF2 single point on a slab in our DFT code, with a search for lower electronic states, 3 runs (124 to 146 atoms): 62 to 3,045 s each on 16 vCPUs (AMD EPYC, Intel Xeon).", "a search for a fragment's poses with the learned potential PET-MAD (122 atoms): 853 s on 16 vCPUs (AMD EPYC).", "a search for a step's saddles with the learned potential PET-MAD, 4 runs (122 to 146 atoms): 2,465 to 7,469 s each on 16 vCPUs (AMD EPYC, Intel Xeon).", "a search for a fragment's poses among spectators with the learned potential PET-MAD (146 atoms): 2,066 s on 16 vCPUs (Intel Xeon).", "rev-vdW-DF2 search for a saddle and its ends in our DFT code, with the learned potential PET-MAD choosing the steps, 2 runs (146 atoms): 5,573 to 13,658 s each on 16 vCPUs (Intel Xeon).", "r²SCAN+rVV10 single point on a slab in our DFT code, with a search for lower electronic states, 2 runs (124 to 146 atoms): 342 to 694 s each on 16 vCPUs (AMD EPYC, Intel Xeon).", "optB88-vdW single point on a slab in our DFT code, with a search for lower electronic states, 2 runs (124 to 146 atoms): 107 to 214 s each on 16 vCPUs (AMD EPYC, Intel Xeon).", "RPBE single point on a slab in our DFT code, with a search for lower electronic states, 2 runs (124 to 146 atoms): 151 to 328 s each on 16 vCPUs (Intel Xeon).", "rev-vdW-DF2 force constants of an adsorbate by finite differences in our DFT code, 4 runs (146 atoms): 1,344 to 2,003 s each on 16 vCPUs (AMD EPYC, Intel Xeon)."]}